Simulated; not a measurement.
{"formula": "RbBiS2", "space_group": "R3m", "property": "effective masses", "method": {"name": "r²SCAN+rVV10 without spin–orbit coupling or phonons, as the bare bands' conductivity masses, averaged over each edge's carriers at 300 K", "program": "The DFT code and BoltzTraP2 26.3.1", "known_error": "Without spin–orbit coupling, masses in compounds of Tl, Pb, Bi, Po or At can be far off, and in our tests on two lead chalcogenides were about four times the measured ones or more."}, "notes": ["A carrier's mass is the harmonic mean over directions.", "The distance to the next band is the least at one k-point, among the states within 0.1 eV of the edge.", "Spin–orbit coupling on its heavy atoms can change the masses markedly.", "Coordinates of k are in the reciprocal axes of the conventional cell.", "The remaining notes are on the crystal's structure and ground state.", "Without spin–orbit coupling, the gap in r²SCAN+rVV10 of a compound of Pb, Bi or Po can be far wider than the real one, as it is in PbTe and Bi₂Te₃.", "With spin–orbit coupling a gap in r²SCAN+rVV10 is usually too narrow, so it needn't be nearer the real one than the gap without."], "values": {"electron_mass_mₑ": 0.27, "electron_masses_by_direction_mₑ": {"in the ab plane": 0.19, "along c": 1.3}, "electron_density_of_states_mass_mₑ": 0.35, "effective_density_of_conduction_states_at_300_K_per_cm3": 5.1e+18, "conduction_bottom_at": "zone-boundary point k = (0, 0, 1.5)", "distance_to_the_next_conduction_band_eV": 1.48, "hole_mass_mₑ": 1.8, "hole_masses_by_direction_mₑ": {"in the ab plane": 1.3, "along c": 6.7}, "hole_density_of_states_mass_mₑ": 11, "effective_density_of_valence_states_at_300_K_per_cm3": 9.7e+20, "valence_top_at": "near k = (0.29, 0.36, 1)", "distance_to_the_next_valence_band_eV": 0.64}, "structure": {"cell": {"a": 4.111, "c": 23.306}, "sites": [["Rb", "3a", 0, 0, 0], ["Bi", "3a", 0, 0, 0.1684], ["S", "3a", 0, 0, 0.5692], ["S", "3a", 0, 0, 0.7674]], "relaxed_in": "r²SCAN+rVV10", "starting_structure": "a calculated one from the Alexandria database"}, "ground_state": {"method": "r²SCAN+rVV10", "program": "dft", "energy_above_hull_meV_per_atom": 16, "magnetic_order": "none"}, "notes_on_the_results": {"notes": ["The remaining notes are on the crystal's structure and ground state.", "The crystal lies 16 meV per atom above another structure of this formula, one from the Materials Project in space group R-3m."]}, "run_times": {"this_property": ["r²SCAN+rVV10 single point with band energies, 7 runs (4 atoms, 100 k-points): from 5 s (bands at 1 k-point) to 24 s (bands at 320 k-points) on 4 vCPUs (Intel Xeon), summing to 1.8 min.", "BoltzTraP2, band interpolation and Boltzmann transport (4 atoms, 2 bands, 635 irreducible k-points): 44 s on 4 vCPUs (AMD EPYC).", "Together these used 9.9 vCPU-minutes."]}}